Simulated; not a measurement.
{"formula": "NaAg2PdCl8", "space_group": "P2/m", "property": "altermagnetism and spin splitting", "method": {"name": "r²SCAN", "program": "dft", "known_error": "Its classing of a given order agreed with a second analysis for all 137 antiferromagnets in our tests, so it is as sure as the calculated order and structure."}, "notes": ["These values belong to the calculated collinear order, which may well not be the real one, and another order would have others.", "The remaining notes are on the crystal's structure and ground state.", "Without a U, r²SCAN can turn an insulating oxide or halide with moments into a metal.", "r²SCAN can give a metal moments that are too large, or that the real one lacks, and can choose the wrong order."], "values": {"is_altermagnet": false, "largest_spin_moment_within_a_sphere_μB": 0.18}, "structure": {"cell": {"a": 5.952, "b": 7.682, "c": 6.196, "beta": 93.35}, "sites": [["Na", "1a", 0, 0, 0], ["Ag", "2l", 0.5, 0.2527, 0.5], ["Pd", "1b", 0, 0.5, 0], ["Cl", "2m", 0.264, 0, 0.3623], ["Cl", "2n", 0.2602, 0.5, 0.3169], ["Cl", "4o", 0.2148, 0.2842, 0.8416]], "relaxed_in": "r²SCAN", "starting_structure": "a calculated one from the Alexandria database"}, "ground_state": {"method": "r²SCAN", "program": "dft", "energy_above_hull_meV_per_atom": 43, "magnetic_order": "antiferromagnetic"}, "notes_on_the_results": {"notes": ["In the calculated order, spins are parallel out to 3.80 Å, and opposed in all of the Ag–Ag pairs at 3.88 Å. The real crystal's pattern can be another.", "It isn't an altermagnet, since a translation takes one spin's atoms to the other's, which makes the two spins' bands the same at every k-point. None of the orders that were searched is one."]}}